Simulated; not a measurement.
{"formula": "CrV2Te4", "space_group": "Cm", "property": "magnetic moments under pressure", "method": {"name": "r²SCAN, from cells of slightly less and more volume with the shape and atoms relaxed, at 0 K", "program": "dft", "known_error": "In our tests of r²SCAN on three strongly magnetic metals, the net moment's fall with pressure was within 12% of the measured one in two of them, but three times too small in YFe₂, and in 29 crystals whose d ln m/d ln V was 1 or more, another meta-GGA found no magnetic order in half, and typically differed by a factor of two in the rest."}, "notes": ["r²SCAN can give V, Cr or Mn moments that are too large, or that the real metal lacks, and may then make it far too soft. In one test, on ten metals in which a third or more of the atoms were of those elements and had at least 1 μB, three bulk moduli were 24 to 43% below the measured ones, and the rest within 18%.", "The values leave out spin–orbit coupling.", "The remaining notes are on the crystal's structure and ground state.", "r²SCAN can give a metal moments that are too large, or that the real one lacks, and can choose the wrong order."], "structure": {"cell": {"a": 14.066, "b": 4.03, "c": 7.01, "beta": 119.05}, "sites": [["Cr", "2a", 0, 0, 0], ["V", "2a", 0.2626, 0, 0.276], ["V", "2a", 0.5161, 0, 0.5499], ["Te", "2a", 0.1366, 0, 0.8258], ["Te", "2a", 0.3785, 0, 0.7313], ["Te", "2a", 0.629, 0, 0.3071], ["Te", "2a", 0.8908, 0, 0.2449]], "relaxed_in": "r²SCAN", "starting_structure": "a calculated one from the Materials Project"}, "values": {"log_moment_slope_with_log_volume": 0.33, "hydrostatic_bulk_modulus_GPa": 55.7}, "ground_state": {"method": "r²SCAN", "program": "dft", "energy_above_hull_meV_per_atom": 2, "magnetic_order": "ferromagnetic"}, "notes_on_the_results": {"notes": ["With 2% less and more volume (steps of 0.02 in ln V), and the shape and atoms relaxed, in the same magnetic order, the pressure changes by +1.17 and −1.06 GPa, which is a bulk modulus of 55.7 GPa. Each 1% of volume changes a by 0.42%, b by 0.28% and c by 0.35%, and the angles too.", "The integral of the spin density's size, which is 1.41 μB per atom, changes by −0.66% when squeezed and by +0.66% when stretched, so d ln m/d ln V is 0.33. The net moment doesn't change."]}, "run_times": {"this_property": ["r²SCAN relaxation in a fixed cell, 9 runs (7 atoms, 480 k-points, spin-polarised): from 33 s to 2.2 min (both of those: 3 steps) on 16 vCPUs, summing to 9.1 min."]}}